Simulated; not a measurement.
{"formula": "ScRhZn11", "space_group": "C2/m", "property": "optical response and colour of a metal", "method": {"name": "r²SCAN", "program": "dft", "known_error": "In our tests on 21 metals, its reflectance near 633 nm missed the measured one by 4 percentage points in the median, but by 19 to 28 in copper, TiN and AuAl₂, and in an earlier test by 38 in VN."}, "notes": ["The spectrum is that of independent particles, without local fields or spin–orbit coupling. The free electrons' damping isn't calculated, but taken as 0.1 eV. The transitions between bands are smeared by 0.1 eV, and their lifetimes, which would smooth peaks and dips, are left out.", "A reflectance is a flat surface's at normal incidence, and the colour is that of its mirror reflection in daylight. They and ε are means over polarisations. The film is free-standing and has that mean ε, and the sunlight is AM1.5G. The sphere is far smaller than the wavelength, and a value for a range is a mean over photon energy. The dip is the lowest clear local minimum from 390 to 750 nm, and its place is only rough.", "The lowest plasmon is taken as the first energy at which ε₁ rises through zero with an ε₂ under 2, or under 5 if that zero is sharp. The strongest peak of energy loss can lie far higher. Over 8 eV ε₁ often grazes zero, so the plasmon can be many eV wide, and another zero could have counted. Its energy hasn't been tested against measurement."], "structure": {"cell": {"a": 5.055, "b": 12.381, "c": 6.588, "beta": 111.48}, "sites": [["Sc", "2a", 0, 0, 0], ["Rh", "2c", 0, 0, 0.5], ["Zn", "2d", 0, 0.5, 0.5], ["Zn", "4e", 0.25, 0.25, 0], ["Zn", "8j", 0.1063, 0.3932, 0.2121], ["Zn", "8j", 0.1596, 0.1733, 0.3519]], "relaxed_in": "r²SCAN", "starting_structure": "a calculated one from the Alexandria database"}, "values": {"unscreened_plasma_energy_of_free_electrons_eV": 4.45, "least_unscreened_plasma_energy_over_polarisations_eV": 4.3, "polarisation_of_plasmon_and_onset": "none, as they are those of the mean ε", "lowest_plasmon_eV": 12.7, "interband_onset_eV": null, "reflectance_percent": {"450 nm": 54, "550 nm": 55, "633 nm": 60, "650 nm": 61}, "permittivity_at_633_nm": {"ε1": -6.1, "ε2": 18}, "dip_in_reflectance": {"wavelength_nm": 470, "reflectance_percent": 53}, "interband_ε2": {"0.5 eV": 121, "0.75 eV": 66, "1 eV": 45, "1.25 eV": 35, "1.5 eV": 27, "2 eV": 17, "3 eV": 20, "5 eV": 6.5}, "plasmonic_quality_−ε1/ε2_at_633_nm": 0.34, "colour_CIELAB": {"L*": 79, "a*": 3, "b*": 1, "C*": 3}, "sunlight_absorbed_by_an_opaque_piece_percent": 34, "daylight_through_a_10_nm_film_percent": 24, "width_of_hyperbolic_range_eV": 0.0, "absorption_of_a_small_sphere_in_water_um2_per_um3": {"400 to 700 nm": 14, "700 to 1350 nm": 4.0}, "mean_interband_ε2_from_800_to_2500_nm": 52}, "ground_state": {"method": "r²SCAN", "program": "dft", "energy_above_hull_meV_per_atom": 43, "magnetic_order": "none"}, "notes_on_the_results": {"notes": ["The free electrons' plasma energy is 4.45 eV (4.6 at 3° from a, 4.4 nearly perpendicular to the ab plane and 4.3 along b). With the transitions between bands, the lowest plasmon lies at 12.70 eV, where the mean ε₁ rises through zero and ε₂, with the free electrons' part, is 0.92.", "The mean ε₂ of the transitions between bands is already over 1 at 0.3 eV, the lowest energy that is looked at, so no onset is given. A clear window, in which it stays under 1 just above the plasmon, is looked for only where the plasmon lies under 5 eV.", "At 633 nm, depending on the polarisation, the reflectance runs from 57 to 61%, a contrast of 4 points.", "The absorption of a small sphere of it in water has no strong, clear peak between 0.5 and 5 eV, but rises to 71 μm² per μm³ by 5 eV. The sphere's plasmon needs ε₁ near −3.5 and a small ε₂.", "From 2.33 eV to 2.93 eV, ε₁ is negative for one polarisation and positive for another. But to count as hyperbolic it has to be larger in size than ε₂ in both, and no such range is 0.05 eV wide. Within that stretch it comes nearest at 2.48 eV, where ε is −3.6 + 17i at 44° from c and 1.1 + 19i along b."]}, "run_times": {"this_property": ["r²SCAN single point with independent-particle optics (13 atoms, 375 k-points, 151 bands, k·p interpolation between the k-points): 76 s on 16 vCPUs (Intel Xeon)."]}}